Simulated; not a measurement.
{"formula": "Zr3Pd7Si4", "space_group": "C2/m", "property": "electric field gradients and quadrupole couplings", "method": {"name": "r²SCAN", "program": "our DFT code", "known_error": "In our tests on 74 crystals, 83 quadrupole couplings of various elements lay typically 10% from the measured ones, and within 25% four times in five, though small ones can be far off."}, "notes": ["The gradients are for atoms at rest. Vzz is the tensor's principal value of largest size. A coupling is the size of eQVzz/h, for the isotope's tabulated quadrupole moment Q (Stone, IAEA, INDC(NDS)-0833, 2021). A site's number counts its element's sites in the structure's order."], "caution": "Some of these results are doubtful; see the notes after them.", "values": {"sites": {"Zr1": {"Vzz_1e21_V_per_m2": -2.36, "asymmetry": 0.93, "isotope": "91Zr", "quadrupole_coupling_size_MHz": 10.0, "highest_NQR_line_MHz": 2.69}, "Zr2": {"Vzz_1e21_V_per_m2": 3.06, "asymmetry": 0.01, "isotope": "91Zr", "quadrupole_coupling_size_MHz": 13.0, "highest_NQR_line_MHz": 3.9}, "Pd1": {"Vzz_1e21_V_per_m2": -3.89, "asymmetry": 0.24, "Vzz_axis": "at 21° to its shortest bond (to Si)", "isotope": "105Pd", "quadrupole_coupling_size_MHz": 62.0, "highest_NQR_line_MHz": 18.4}, "Pd2": {"Vzz_1e21_V_per_m2": 1.84, "asymmetry": 0.65, "Vzz_axis": "at 76° to its shortest bond (to Si)", "isotope": "105Pd", "quadrupole_coupling_size_MHz": 29.4, "highest_NQR_line_MHz": 8.24}, "Pd3": {"Vzz_1e21_V_per_m2": -2.9, "asymmetry": 0.25, "Vzz_axis": "at 50° to its shortest bond (to Si)", "isotope": "105Pd", "quadrupole_coupling_size_MHz": 46.3, "highest_NQR_line_MHz": 13.7}, "Pd4": {"Vzz_1e21_V_per_m2": -1.71, "asymmetry": 0.13, "Vzz_axis": "towards a neighbouring Si", "isotope": "105Pd", "quadrupole_coupling_size_MHz": 27.3, "highest_NQR_line_MHz": 8.18}, "Si1": {"Vzz_1e21_V_per_m2": 1.11, "asymmetry": 0.1}, "Si2": {"Vzz_1e21_V_per_m2": 1.33, "asymmetry": 0.03}}}, "structure": {"cell": {"a": 14.973, "b": 3.91, "c": 9.199, "beta": 125.02}, "sites": [["Zr", "2a", 0, 0, 0], ["Zr", "4i", 0.3188, 0, 0.3225], ["Pd", "2c", 0, 0, 0.5], ["Pd", "4i", 0.1698, 0, 0.4297], ["Pd", "4i", 0.3075, 0, 0.971], ["Pd", "4i", 0.4894, 0, 0.7092], ["Si", "4i", 0.1084, 0, 0.8251], ["Si", "4i", 0.3421, 0, 0.7471]], "relaxed_in": "r²SCAN", "starting_structure": "a calculated one from the Alexandria database"}, "ground_state": {"method": "r²SCAN", "program": "our DFT code", "energy_above_hull_meV_per_atom": 45, "magnetic_order": "none"}, "notes_on_the_results": {"notes": ["By Löwdin's projections, Pd1's d orbitals hold 9.25 electrons, and dxy + dx²−y² − (dxz + dyz)/2 − dz² is +0.07, with z along the axis of Vzz; Pd2's d orbitals hold 9.24 electrons, and dxy + dx²−y² − (dxz + dyz)/2 − dz² is −0.04, with z along the axis of Vzz; Pd3's d orbitals hold 9.23 electrons, and dxy + dx²−y² − (dxz + dyz)/2 − dz² is +0.04, with z along the axis of Vzz. These counts move charge from anions to cations, so they compare only between sites with like neighbours, and to about 0.03 electron. A positive imbalance makes Vzz more positive, but uneven p orbitals, which aren't counted, often outweigh it.", "The gradient at Pd1, Pd2, Pd3 and Pd4 is what is left of large parts that cancel. In our repeats of gradients over 0.3 × 10²¹ V/m² that passed our other checks, our DFT code's and VASP's sizes differed by over a quarter at 3 of 36 sites of Pd and 12 of 55 of Pt.", "At Zr1, Zr2, Si1 and Si2, a coarser mesh of k-points may change the gradient by up to a quarter, or by 0.04 × 10²¹ V/m² where it is small.", "Where the asymmetry is near 1, Vzz's sign and axis say little."]}, "run_times": {"this_property": ["Our DFT code, r²SCAN single point with electric field gradients, 2 runs (14 atoms): 24 s (432 k-points) and 68 s (960 k-points) on 16 vCPUs (Intel Xeon).", "Our DFT code, r²SCAN single point (14 atoms, 432 k-points): 36 s on 16 vCPUs (Intel Xeon).", "Together these used 34 vCPU-minutes."]}}